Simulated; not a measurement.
{"formula": "MgZn4Co6O16", "space_group": "Cm", "property": "electric field gradients and quadrupole couplings", "method": {"name": "r²SCAN+U (U = 2.3 eV on Co)", "program": "dft", "known_error": "In our tests on 74 crystals, none a known magnet or with a U, 83 quadrupole couplings lay typically 10% from the measured ones, but small ones can be far off, and in four salts with nearly degenerate d orbitals Fe's Mössbauer splittings were mostly 1.6 to 3 times too large."}, "notes": ["The gradients are for atoms at rest. Vzz is the tensor's principal value of largest size. A coupling is the size of eQVzz/h, for the isotope's tabulated quadrupole moment Q (Stone, IAEA, INDC(NDS)-0833, 2021). A site's number counts its element's sites in the structure's order.", "The gradients are those of the magnetic state, whose order, uneven filling of the orbitals or slight distortion can give a site a gradient or an asymmetry that the structure's symmetry forbids. Where it makes a site's atoms differ, the largest is given. An NQR line leaves out the hyperfine field of that order, which would split it.", "The remaining notes are on the crystal's structure and ground state.", "In our tests on oxides, the gap in r²SCAN with a U missed measured ones by 0.5 eV on average, and was about as often too wide as too narrow.", "r²SCAN+U can choose the wrong magnetic order, or give one to a crystal that really has none."], "caution": "Some of these results are doubtful; see the notes after them.", "values": {"sites": {"Mg": {"Vzz_1e21_V_per_m2": 1.72, "asymmetry": 0.92, "isotope": "25Mg", "quadrupole_coupling_size_MHz": 8.27, "highest_NQR_line_MHz": 2.22}, "Zn1": {"Vzz_1e21_V_per_m2": -2.37, "asymmetry": 0.08, "isotope": "67Zn", "quadrupole_coupling_size_MHz": 6.98, "highest_NQR_line_MHz": 2.09}, "Zn2": {"Vzz_1e21_V_per_m2": -3.13, "asymmetry": 0.18, "isotope": "67Zn", "quadrupole_coupling_size_MHz": 9.24, "highest_NQR_line_MHz": 2.75}, "Zn3": {"Vzz_1e21_V_per_m2": 20.9, "asymmetry": 0.33, "isotope": "67Zn", "quadrupole_coupling_size_MHz": 61.5, "highest_NQR_line_MHz": 18.1}, "Zn4": {"Vzz_1e21_V_per_m2": 1.66, "asymmetry": 0.34, "isotope": "67Zn", "quadrupole_coupling_size_MHz": 4.89, "highest_NQR_line_MHz": 1.44}, "Co1": {"Vzz_1e21_V_per_m2": 14.4, "asymmetry": 0.02, "Vzz_axis": "at 59° to its shortest bond (to O)", "isotope": "59Co", "quadrupole_coupling_size_MHz": 147, "highest_NQR_line_MHz": 31.4}, "Co2": {"Vzz_1e21_V_per_m2": -12.0, "asymmetry": 0.04, "Vzz_axis": "towards a neighbouring O", "isotope": "59Co", "quadrupole_coupling_size_MHz": 122, "highest_NQR_line_MHz": 26.2}, "Co3": {"Vzz_1e21_V_per_m2": 0.93, "asymmetry": 0.77, "Vzz_axis": "towards a neighbouring O", "isotope": "59Co", "quadrupole_coupling_size_MHz": 9.46, "highest_NQR_line_MHz": 1.9}, "Co4": {"Vzz_1e21_V_per_m2": -11.4, "asymmetry": 0.07, "Vzz_axis": "towards a neighbouring O", "isotope": "59Co", "quadrupole_coupling_size_MHz": 116, "highest_NQR_line_MHz": 24.8}, "O1": {"Vzz_1e21_V_per_m2": -9.17, "asymmetry": 0.21, "isotope": "17O", "quadrupole_coupling_size_MHz": 5.68, "highest_NQR_line_MHz": 1.69}, "O2": {"Vzz_1e21_V_per_m2": -7.56, "asymmetry": 0.28, "isotope": "17O", "quadrupole_coupling_size_MHz": 4.68, "highest_NQR_line_MHz": 1.38}, "O3": {"Vzz_1e21_V_per_m2": 5.19, "asymmetry": 0.82, "isotope": "17O", "quadrupole_coupling_size_MHz": 3.22, "highest_NQR_line_MHz": 0.876}, "O4": {"Vzz_1e21_V_per_m2": -4.58, "asymmetry": 0.94, "isotope": "17O", "quadrupole_coupling_size_MHz": 2.84, "highest_NQR_line_MHz": 0.758}, "O5": {"Vzz_1e21_V_per_m2": -3.17, "asymmetry": 0.17, "isotope": "17O", "quadrupole_coupling_size_MHz": 1.96, "highest_NQR_line_MHz": 0.586}, "O6": {"Vzz_1e21_V_per_m2": -1.72, "asymmetry": 0.15, "isotope": "17O", "quadrupole_coupling_size_MHz": 1.07, "highest_NQR_line_MHz": 0.319}, "O7": {"Vzz_1e21_V_per_m2": -4.49, "asymmetry": 0.02, "isotope": "17O", "quadrupole_coupling_size_MHz": 2.78, "highest_NQR_line_MHz": 0.834}, "O8": {"Vzz_1e21_V_per_m2": 3.34, "asymmetry": 0.77, "isotope": "17O", "quadrupole_coupling_size_MHz": 2.07, "highest_NQR_line_MHz": 0.568}, "O9": {"Vzz_1e21_V_per_m2": -7.56, "asymmetry": 0.28, "isotope": "17O", "quadrupole_coupling_size_MHz": 4.68, "highest_NQR_line_MHz": 1.38}, "O10": {"Vzz_1e21_V_per_m2": -6.23, "asymmetry": 0.68, "isotope": "17O", "quadrupole_coupling_size_MHz": 3.86, "highest_NQR_line_MHz": 1.08}, "O11": {"Vzz_1e21_V_per_m2": -6.53, "asymmetry": 0.69, "isotope": "17O", "quadrupole_coupling_size_MHz": 4.04, "highest_NQR_line_MHz": 1.13}, "O12": {"Vzz_1e21_V_per_m2": -8.26, "asymmetry": 0.11, "isotope": "17O", "quadrupole_coupling_size_MHz": 5.11, "highest_NQR_line_MHz": 1.53}}}, "structure": {"cell": {"a": 9.798, "b": 5.76, "c": 10.543, "beta": 116.06}, "sites": [["Mg", "2a", -0.0012, 0, -0.0019], ["Zn", "2a", 0.0945, 0, 0.5274], ["Zn", "2a", 0.2844, 0, 0.93], ["Zn", "2a", 0.6009, 0, 0.1381], ["Zn", "2a", 0.7284, 0, 0.4385], ["Co", "2a", 0.1513, 0, 0.269], ["Co", "2a", 0.6965, 0, 0.7445], ["Co", "4b", 0.3924, 0.2464, 0.2531], ["Co", "4b", 0.4495, 0.2436, 0.7417], ["O", "2a", 0.0679, 0, 0.8475], ["O", "2a", 0.3293, 0, 0.6475], ["O", "2a", 0.3592, 0, 0.3548], ["O", "2a", 0.4084, 0, 0.1364], ["O", "2a", 0.5795, 0, 0.8476], ["O", "2a", 0.8177, 0, 0.6419], ["O", "2a", 0.8742, 0, 0.3638], ["O", "2a", 0.9345, 0, 0.1548], ["O", "4b", 0.0655, 0.2693, 0.6465], ["O", "4b", 0.1061, 0.2262, 0.3714], ["O", "4b", 0.1757, 0.2105, 0.142], ["O", "4b", 0.3458, 0.2751, 0.8571]], "relaxed_in": "r²SCAN+U (U = 2.3 eV on Co)", "starting_structure": "a calculated one from the Alexandria database"}, "ground_state": {"method": "r²SCAN+U", "program": "dft", "energy_above_hull_meV_per_atom": 132, "magnetic_order": "ferromagnetic", "kind_of_order_is_decided_in_this_method": false}, "notes_on_the_results": {"notes": ["By Löwdin's projections, Co1's d orbitals hold 7.09 electrons, and dxy + dx²−y² − (dxz + dyz)/2 − dz² is +0.42, with z along the axis of Vzz; Co2's d orbitals hold 7.11 electrons, and dxy + dx²−y² − (dxz + dyz)/2 − dz² is −0.44, with z along the axis of Vzz; Co4's d orbitals hold 7.11 electrons, and dxy + dx²−y² − (dxz + dyz)/2 − dz² is −0.44, with z along the axis of Vzz. These counts move charge from anions to cations, so they compare only between sites with like neighbours, and to about 0.03 electron. A positive imbalance makes Vzz more positive, but uneven p orbitals, which aren't counted, often outweigh it.", "Where the asymmetry is near 1, Vzz's sign and axis say little.", "The remaining notes are on the crystal's structure and ground state.", "The magnetic order is undecided, since the lowest states are too close to rank with confidence.", "The electrons with a U may settle in several states, and this is the lowest that a search found in this cell."]}, "run_times": {"this_property": ["r²SCAN+U single point with electric field gradients (27 atoms, 196 k-points, spin-polarised): 3.8 min on 16 vCPUs (AMD EPYC).", "r²SCAN+U single point (27 atoms, 196 k-points, spin-polarised): 5.5 min on 16 vCPUs (AMD EPYC).", "Together these used 2.5 vCPU-hours."]}}